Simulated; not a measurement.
{"formula": "CaCoN3", "space_group": "C2/m", "property": "effective masses", "method": {"name": "r²SCAN without spin–orbit coupling or phonons, as the bare bands' conductivity masses, averaged over each edge's carriers at 300 K", "program": "The DFT code and BoltzTraP2 26.3.1", "known_error": "We have no test on magnets or on bands as narrow as its electrons', whose masses depend strongly on the functional, and whose real carriers often hop as small polarons."}, "notes": ["A carrier's mass is the harmonic mean over directions.", "The distance to the next band is the least at one k-point, among the states within 0.1 eV of the edge.", "The masses are averaged over magnetic domains.", "The moments are held in their order, which a real crystal may have lost at 300 K. Another order, even of nearly the same energy, can halve or double a heavy mass.", "The remaining notes are on the crystal's structure and ground state.", "r²SCAN can choose the wrong magnetic order, or give one to a crystal that really has none."], "caution": "Some of these results are doubtful; see the notes after them.", "structure": {"cell": {"a": 11.216, "b": 3.69, "c": 7.451, "beta": 107.27}, "sites": [["Ca", "4i", 0.1752, 0, 0.3034], ["Co", "4i", 0.4557, 0, 0.3474], ["N", "4i", 0.3524, 0, 0.9481], ["N", "4i", 0.3769, 0, 0.5298], ["N", "4i", 0.3906, 0, 0.1108]], "relaxed_in": "r²SCAN", "starting_structure": "a calculated one from the Open Quantum Materials Database"}, "values": {"electron_mass_mₑ": 8.5, "electron_masses_by_direction_mₑ": {"at 5° from a": 4.2, "along b": 12, "at 5° from the normal to the ab plane": 34}, "electron_density_of_states_mass_mₑ": 9.1, "effective_density_of_conduction_states_at_300_K_per_cm3": 6.9e+20, "distance_to_the_next_conduction_band_of_its_spin_eV": 0.0, "hole_mass_mₑ": 1.2, "hole_masses_by_direction_mₑ": {"at 2° from the normal to the ab plane": 0.49, "at 2° from a": 3.2, "along b": 6.0}, "hole_density_of_states_mass_mₑ": 2.9, "effective_density_of_valence_states_at_300_K_per_cm3": 1.3e+20, "distance_to_the_next_valence_band_of_its_spin_eV": 0.07}, "ground_state": {"method": "r²SCAN", "program": "dft", "energy_above_hull_meV_per_atom": 29, "magnetic_order": "antiferromagnetic"}, "notes_on_the_results": {"notes": ["The gap of these bands, 0.48 eV, is well under HSE06's, 1.61, but HSE06 can overstate the gaps of such compounds, so either may be the nearer.", "The real crystal may be a metal, without these band edges.", "The magnetic cell is twice as large as the crystal's primitive cell. That folds the bands, so the next band can be the same one, brought from another wavevector.", "The remaining notes are on the crystal's structure and ground state.", "Without a U, the gap in r²SCAN of a compound with moments on an open d shell can be several times too narrow."]}, "run_times": {"this_property": ["r²SCAN single point with band energies, 6 runs (20 atoms, 144 k-points, spin-polarised): from 26 s (bands at 2 k-points) to 87 s (bands at 297 k-points) on 16 vCPUs (AMD EPYC), summing to 6.2 min.", "BoltzTraP2, band interpolation and Boltzmann transport (20 atoms, 12 bands, 618 irreducible k-points): 13 s on 4 vCPUs (AMD EPYC).", "Together these used 1.7 vCPU-hours."]}}